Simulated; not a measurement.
{"formula": "Hf5Zr3N2", "space_group": "Ibam", "property": "magnetic ground state among collinear orders", "method": {"name": "r²SCAN", "program": "dft", "known_error": "On metals with no moment on V to Ni or in an f shell in our tests, it told rightly whether a magnet has a net moment or is an antiferromagnet in 4 of 7, gave moments to 7 of 18 that have no magnetic order, and made weak magnets' moments several times too large. Its competing phases and elements may have used any of our builds. Put on one zero, their energies agreed within 0.13 meV per atom in nine of ten, but about one magnetic run in fifty ended in another state."}, "notes": ["The values with spin–orbit coupling rest on a further run, with no atom moved and the spins started along c. All the others leave it out.", "The polarisation is averaged over about 0.1 eV.", "This is the lowest state found from two collinear starts."], "values": {"magnetic_order": "ferromagnetic", "kind_of_order_is_decided_in_this_method": false, "net_moment_μB_per_formula_unit": 0.4, "magnetisation_T": 0.025, "spin_polarisation_at_fermi_level_percent": 1, "with_spin_orbit": {"net_spin_moment_μB_per_formula_unit": 0.48}, "without_it_on_the_same_k_points": {"net_spin_moment_μB_per_formula_unit": 0.54}}, "structure": {"cell": {"a": 8.967, "b": 12.902, "c": 6.417}, "sites": [["Hf", "4a", 0, 0, 0.25], ["Hf", "8g", 0, 0.2542, 0.25], ["Hf", "8j", 0.2467, 0.1241, 0], ["Zr", "4b", 0.5, 0, 0.25], ["Zr", "8j", 0.2466, 0.8762, 0], ["N", "8j", 0.0031, 0.6264, 0]], "relaxed_in": "r²SCAN", "starting_structure": "a calculated one from the Alexandria database"}, "ground_state": {"method": "r²SCAN", "program": "dft", "energy_above_hull_meV_per_atom": 117}, "notes_on_the_results": {"notes": ["The magnetic order is undecided, since no order with opposed spins was tried. The values are for parallel spins. The pairs that N bridges at over 140° are Hf–N–Zr at 4.54 Å (178°). The moment lies between the atoms. DFT often gives a metal weak moments that the real one lacks, so this one's may not be real.", "Its states at the Fermi level have no value with spin–orbit coupling, since the ground state and the further runs with it and without it don't all have the same net moment, which may or may not be the coupling's doing."]}}